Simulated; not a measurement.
{"formula": "BaPtTaO6", "space_group": "P312", "property": "plasma frequency and Fermi velocity", "method": {"name": "r²SCAN", "program": "The DFT code and BoltzTraP2 26.3.1", "known_error": "In our tests on 28 metals, its plasma frequencies missed the measured ones by 13% in the median and were mostly too high, most of all in the magnets Fe and FeSn, at 1.7 and 2.6 times the measured."}, "notes": ["BoltzTraP2 interpolated the bands from 3008 irreducible k-points. The sums over the Fermi surface are at 300 K, without spin–orbit coupling, averaged over magnetic domains. The plasma frequency is Drude's, unscreened. All electrons are taken to have one mean free path λ, which isn't calculated. Correlations that make electrons heavier are left out.", "These are the figures of the magnetic order that is given, and can change much with that order.", "The remaining notes are on the crystal's structure and ground state.", "Without a U, r²SCAN can turn an insulating oxide or halide with moments into a metal.", "The magnetic orders were compared without spin–orbit coupling, which is strong on Pt, and can change which is lowest.", "r²SCAN can give a metal moments that are too large, or that the real one lacks, and can choose the wrong order."], "caution": "Some of these results are doubtful; see the notes after them.", "values": {"plasma_frequency_eV": 0.38, "rms_fermi_velocity_1e5_m_per_s": 1.12, "resistivity_times_mean_free_path_1e-16_ohm_m2": 443, "lowest_plasma_frequency_eV": 0.21, "highest_plasma_frequency_eV": 0.45, "resistivity_times_mean_free_path_along_best_axis_1e-16_ohm_m2": 359, "resistivity_times_mean_free_path_along_worst_axis_1e-16_ohm_m2": 832, "spin_polarisation_of_current_percent": -99}, "structure": {"cell": {"a": 5.31, "c": 5.761}, "sites": [["Ba", "1a", 0, 0, 0], ["Pt", "1d", "1/3", "2/3", 0.5], ["Ta", "1f", "2/3", "1/3", 0.5], ["O", "6l", 0.3823, -0.0009, 0.6915]], "relaxed_in": "r²SCAN", "starting_structure": "a calculated one from the Alexandria database"}, "ground_state": {"method": "r²SCAN", "program": "dft", "energy_above_hull_meV_per_atom": 113, "magnetic_order": "ferromagnetic", "kind_of_order_is_decided_in_this_method": false}, "notes_on_the_results": {"notes": ["The plasma frequency is 0.45 eV in the ab plane and 0.21 along c, with a root mean square of 0.38.", "The resistivity times λ is 359 × 10⁻¹⁶ Ω m² in the ab plane and 832 along c, with a harmonic mean of 443.", "The mean plasma frequency is 0.02 eV for the majority spin and 0.38 eV for the minority spin, which add in squares. In these sums the two spins have 0.00 and 0.07 states per eV and atom. With one relaxation time, the current's spin polarisation is 99%, in favour of the minority spin.", "A plasma frequency under 0.2 eV may be mostly the k-mesh's noise.", "In this method it has few carriers, whose number rests on a slight overlap of the bands, so these figures are only rough.", "The remaining notes are on the crystal's structure and ground state.", "The magnetic order is undecided, since the lowest states are too close to rank with confidence.", "A distortion to a lower symmetry strains the crystal by up to 1.0% and shifts atoms by up to 0.04 Å, which is averaged out in the structure that is given.", "Spin–orbit coupling takes the ground state's density of states at the Fermi level from 0.15 to 0.25 per eV per atom."]}, "run_times": {"this_property": ["r²SCAN single point with band energies, 9 runs (9 atoms, 700 k-points, spin-polarised): from 38 s (bands at 438 k-points) to 67 s (bands at 1,106 k-points) on 16 vCPUs (AMD EPYC), summing to 7.8 min.", "BoltzTraP2, band interpolation and Boltzmann transport, 4 runs (9 atoms, 5 bands): from 5 s (159 irreducible k-points) to 61 s (3,008 irreducible k-points) on 4 vCPUs (Intel Xeon), summing to 82 s.", "Together these used 2.2 vCPU-hours."]}}